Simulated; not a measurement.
{"formula": "TbRuB2", "space_group": "Pnma", "property": "orbital make-up of the electronic states", "method": {"name": "r²SCAN, with Löwdin's projections of the states", "program": "our DFT code", "known_error": "In our tests on 61 crystals, our DFT code and VASP agreed within 0.05 eV on a centre and 1 point on a share nine times in ten, but another choice of orbitals often changes a share by 10 to 60% of itself, and typically moves a centre by 0.1 eV, or by 0.3 for an early metal's d and 0.7 for a metal's p."}, "notes": ["Our DFT code projects the states on free atoms' orbitals, made orthogonal by Löwdin's method, and our own script averages over energy, so counts and shares are approximate.", "A shell's centre is the mean energy of the middle 80% of its filled states, over all its element's atoms, and its marks are the means around their 10% and 90% points. Its count includes its share of the bonds, so a formally empty shell has one too.", "Energies are from the Fermi level, and states are counted down to −12 eV, or −17 for Tb 5d and B 2p. A shell may have gaps between its marks, so its centre is a mean and needn't be a level. Weight in a distant band can pull a mark far out, and the centre too.", "Densities of states are of both spins, and are converged to about 5%, except beside narrow peaks and in dips. Those at the Fermi level are averaged over about 0.1 eV, so beside a steep edge they take in its tail.", "The rest of the states lies in shells that aren't named, such as most elements' outer s, or in no orbital, as between the atoms. Most metals' empty p shells aren't projected on, so their neighbours' counts and shares take in part of that weight.", "The d shell of Tb is wide enough to take in part of the neighbours' states, so its weight in the filled states and at the Fermi level can be too high.", "The remaining notes are on the crystal's structure and ground state.", "Tb is calculated as trivalent, with its 4f electrons held in the core, so their moment and levels are left out. Its PAW file is pslibrary's, regenerated with an added f projector that was set by agreement with VASP."], "structure": {"cell": {"a": 5.899, "b": 5.318, "c": 6.364}, "sites": [["Tb", "4c", 0.0092, 0.25, 0.1624], ["Ru", "4c", 0.1827, 0.25, 0.6822], ["B", "8d", 0.1295, 0.5847, 0.4598]], "relaxed_in": "r²SCAN", "starting_structure": "a calculated one from the Materials Project"}, "values": {"filled_shells": {"Tb 5d": {"electrons_per_atom": 2.1, "centre_eV": -2.83, "lower_mark_eV": -7.6, "upper_mark_eV": -0.6}, "Ru 4d": {"electrons_per_atom": 7.1, "centre_eV": -2.75, "lower_mark_eV": -5.6, "upper_mark_eV": -0.8}, "B 2p": {"electrons_per_atom": 2.4, "centre_eV": -3.88, "lower_mark_eV": -8.1, "upper_mark_eV": -0.9}}, "states_at_the_fermi_level_per_eV_per_atom": 0.65, "mean_states_per_eV_per_atom_in_ranges_from_the_fermi_level": {"−1.5 to 0 eV": 0.52, "−0.3 to 0 eV": 0.7, "0 to 0.3 eV": 0.5, "0 to 1.5 eV": 0.26}, "shares_at_the_fermi_level_percent": {"Ru 4d": 51, "B 2p": 25, "Tb 5d": 17, "the rest": 7}, "states_at_the_fermi_level_per_eV_per_atom_of_its_element": {"Tb 5d": 0.43, "Ru 4d": 1.33, "B 2p": 0.33}}, "ground_state": {"method": "r²SCAN", "program": "our DFT code", "energy_above_hull_meV_per_atom": 3, "magnetic_order_without_4f_moments": "none"}, "notes_on_the_results": {"notes": ["Within 1.5 eV of the Fermi level the density of states, per eV and atom and averaged over about 0.1 eV, is highest (0.77) at −0.95 eV. Within 1.5 eV of the Fermi level it is lowest (0.044) at +0.75 eV."]}, "run_times": {"this_property": ["Our DFT code, r²SCAN single point with density of states (16 atoms, 252 k-points, 1,573-point k-mesh for the density of states): 31 s on 16 vCPUs (AMD EPYC)."]}}